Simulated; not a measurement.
{"fragment": "cyclo[CH2CHCHCH2CHCHCHCH]", "formula": "C8H10", "face": "Rh(100)", "about": "Part of a network of reactions for the thermal atomic layer deposition of Rh on itself. The slab was cut from the crystal at rev-vdW-DF2's lattice (a = 3.811 Å), and is 7.6 Å thick, with its lowest 60% of atoms held. In rev-vdW-DF2 its surface energy is 14% above that of the lowest face that was tried, (111). In rev-vdW-DF2's tests of this slab with Cl, CO and an adatom, a finer k-mesh than the energies' moved an energy of adsorption by up to 0.01 eV (0.6%), a wider cell (where the site was the same) by 0.007 eV (0.4%), and more held layers by 0.02 eV (1.1%), where the percentages are of those energies' mean size.", "method": "Plane-wave PAW DFT. rev-vdW-DF2 made the structures and vibrations, from starts that learned potentials proposed, and r²SCAN+rVV10, optB88-vdW and RPBE are single points on those structures. optB88-vdW is close kin to rev-vdW-DF2, so their agreement shows little, and RPBE has no dispersion, so it binds large fragments too weakly. A star marks what is adsorbed. Each fragment is alone in its cell on a clean face, where a film that grows is crowded and rough. Energies are electronic, with no zero-point energy unless they say so. The slab is Rh80, with its lowest 48 atoms held, in a cell of 1.16 nm² by 25 Å, with a dipole correction. Its k-mesh is 2×2 shifted for structures and 3×3 for energies, which are extrapolated from a Gaussian smearing of 0.2 eV. Each energy had a search for lower electronic states. rev-vdW-DF2's also tested for a magnet, and the other methods have spin only where it found one. Free molecules and solids were relaxed in rev-vdW-DF2 too, in cells and meshes of their own, and each method has one cutoff for them and the slab. Atoms count as bonded within 1.22 times the sum of their covalent radii plus 0.1 Å, and hollows of different stacking aren't told apart. Wavenumbers are with the slab held still, so by the reduced mass the stretch of a bond to one of its atoms is too low, by up to about half where that atom is much the lighter.", "search": "The learned potential PET-MAD relaxed 112 starts, which were made by docking it at random sites. It then tried 96 changes to the lowest. Another learned potential relaxed 144 more starts. DFT relaxed 3 of the proposed structures.", "known_errors": ["Against 9 binding energies of H, O and small molecules on Ru, Rh and Ir, derived from measurements, the mean absolute error was 0.33 eV (29% of the mean size) in rev-vdW-DF2, 0.49 (43%) in r²SCAN+rVV10, 0.33 (29%) in optB88-vdW and 0.29 (25%) in RPBE. In rev-vdW-DF2, all of them were too strong. RPBE's error is mostly that of NH₃ and two alkanes, which it binds too weakly or not at all. In rev-vdW-DF2, 7 differences between them of over 0.2 eV (0.61 on average) were 25% off, and 100% had the right sign. So rev-vdW-DF2 missed our pass mark (0.2 eV and 25%, with differences under 50% off and 85% right in sign). Trends between faces are barely tested. No measured case had a halogen, a precursor or a large ligand, or was on Mo or a compound.", "A random 75 early fragments were searched again, about three times as hard and from another seed. In rev-vdW-DF2 that found a state over 0.1 eV lower (3% of a mean formation energy) in 6 of them, by at most 0.8 eV. The larger ones among them had had about 50 to 65 starts on PET-MAD, where later ones have 112."], "first_starts_that_became_something_else_on_PET-MAD": {"cyclo[CCHCH2CHCHCH2CHCH]* + H*": 8, "cyclo[CCH2CHCHCHCHCH2CH]* + H*": 6, "cyclo[CCH2CHCHCH2CHCHCH]* + H*": 2, "[C]1[CH][CH2][CH][CH]2[CH2][CH]2[CH]1* + H*": 1, "others": 4}, "adsorption_energy_eV": {"reaction": "cyclo[CH2CHCHCH2CHCHCHCH](g) → cyclo[CH2CHCHCH2CHCHCHCH]*", "rev-vdW-DF2": -3.73, "r²SCAN+rVV10": -4.33, "optB88-vdW": -3.57, "RPBE": -1.55, "range": "2.78 eV, 84% of their mean size (0.76 eV without RPBE)", "signs": "agree"}, "formation_energy_eV": {"reaction": "8 CH4(g) → cyclo[CH2CHCHCH2CHCHCHCH]* + 11 H2(g)", "rev-vdW-DF2": 5.72, "r²SCAN+rVV10": 6.31, "optB88-vdW": 5.8, "RPBE": 8.94, "range": "3.22 eV, 48% of their mean size (0.59 eV without RPBE)", "signs": "agree"}, "desorption": {"about": "Whole, by detailed balance with an ideal gas, assuming that every collision sticks with no barrier, on 15 sites a nm². It may react sooner. The adsorbate's atoms vibrate harmonically on a rigid slab, with imaginary modes and those under 50 cm⁻¹ raised to that, which understates the entropy of what is loosely bound.", "°C": [200, 300, 400], "rev-vdW-DF2_zero_point_change_on_adsorbing_eV": -0.04, "free_energy_of_adsorption_at_10_Pa_eV": {"rev-vdW-DF2": [-2.33, -2.02, -1.73], "r²SCAN+rVV10": [-2.92, -2.62, -2.32], "optB88-vdW": [-2.16, -1.86, -1.56], "RPBE": [-0.15, 0.15, 0.45]}, "log10_rate_constant_per_s": {"rev-vdW-DF2": [-20.9, -13.9, -9.1], "r²SCAN+rVV10": [-27.2, -19.2, -13.6], "optB88-vdW": [-19.1, -12.5, -7.9], "RPBE": [2.3, 5.2, 7.2], "range": [29.5, 24.4, 20.8], "range_without_RPBE": [8.1, 6.7, 5.7]}}, "in_rev-vdW-DF2": {"bonded": "C to 1 Rh (×6)", "bonds_to_the_slab_Å": {"C1–Rh(s)": [2.3], "C3–Rh(s)": [2.29], "C5–Rh(s)": [2.1], "C10–Rh(s)": [2.15], "C12–Rh(s)": [2.15], "C17–Rh(s)": [2.1]}, "own_bonds_Å": {"C1–C3": 1.43, "C3–C5": 1.46, "C5–C7": 1.53, "C7–C10": 1.52, "C10–C12": 1.43, "C12–C14": 1.52, "C1–C17": 1.46, "C14–C17": 1.53}, "bader_charge_e": -0.24, "bader_charges_e": {"C1": -0.09, "C3": -0.09, "C5": -0.08, "C7": 0.06, "C10": -0.1, "C12": -0.1, "C14": 0.06, "C17": -0.08}, "work_function_eV": {"clean": 5.37, "with_it": 4.39}, "d_band_centre_of_the_bonded_atoms_when_clean_eV": -1.69, "largest_move_of_a_slab_atom_Å": 0.12, "wavenumbers_cm-1": "70 75 106 177 234 269 296 323 375 382 451 465 527 576 604 689 716 745 779 799 832 837 880 928 934 948 994 1020 1040 1152 1154 1194 1220 1253 1274 1289 1303 1345 1356 1385 1388 1395 1410 1425 2782 2795 2841 2842 2943 2944 2959 2960 2988 3003", "poses_and_their_eV_above_it_on_the_structures_mesh": [["C to 1 Rh (×6)", 0.0], ["C to 1 Rh (×6)", 0.15]], "structure_Å": "C1 0.00 0.00 2.14; H2 0.99 -0.39 2.41; C3 -1.01 -1.02 2.15; H4 -0.62 -2.00 2.42; C5 -2.47 -0.98 2.14; H6 -2.86 -1.96 2.45; C7 -3.33 0.12 2.77; H8 -4.34 -0.31 2.86; H9 -2.97 0.29 3.81; C10 -3.49 1.45 2.07; H11 -4.53 1.84 2.10; C12 -2.48 2.47 2.07; H13 -2.87 3.51 2.10; C14 -1.14 2.32 2.77; H15 -1.32 1.96 3.81; H16 -0.72 3.33 2.86; C17 -0.05 1.46 2.14; H18 0.93 1.85 2.44; Rh(s) 0.04 -1.07 0.11; Rh(s) -2.67 -1.09 0.05; Rh(s) -2.62 1.59 0.11; Rh(s) 0.06 1.64 0.05"}, "run_times": ["a search for a fragment's poses with the learned potential PET-MAD (98 atoms): 629 s on 16 vCPUs (Intel Xeon).", "relaxations with a learned potential, and not DFT (98 atoms): 24 s on one shared H100.", "rev-vdW-DF2 relaxation of a slab, 4 runs (80 to 98 atoms): 67 to 250 s each on 16 vCPUs (AMD EPYC, Intel Xeon).", "rev-vdW-DF2 single point on a slab, with a search for lower electronic states, 3 runs (80 to 98 atoms): 36 to 509 s each on 16 vCPUs (AMD EPYC).", "r²SCAN+rVV10 single point on a slab, with a search for lower electronic states, 2 runs (80 to 98 atoms): 157 to 211 s each on 16 vCPUs (AMD EPYC).", "optB88-vdW single point on a slab, with a search for lower electronic states, 2 runs (80 to 98 atoms): 64 to 129 s each on 16 vCPUs (AMD EPYC, Intel Xeon).", "RPBE single point on a slab, with a search for lower electronic states, 2 runs (80 to 98 atoms): 51 to 153 s each on 16 vCPUs (AMD EPYC, Intel Xeon).", "rev-vdW-DF2 force constants of an adsorbate by finite differences in the DFT code, 3 runs (98 atoms): 752 to 963 s each on 16 vCPUs (AMD EPYC)."]}